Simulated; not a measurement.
{"material": "amorphous Zr₀.₈B₀.₂O₁.₆₃N₀.₁₈ on monolayer MoS₂", "family": "amorphous insulators on monolayer channels", "design": {"channel": "MoS2", "host": "Zr", "guest": "B", "share": 0.2, "nitrogen": 0.1}, "what": "one periodic stack of amorphous Zr₀.₈B₀.₂O₁.₆₃N₀.₁₈ and monolayer MoS₂, with two interfaces", "formula": "Mo12Zr33B8H8N8O70S24", "method": "A stack is periodic, with one perfect trigonal prismatic sheet of 12 formula units between the two faces of a film of the insulator. The film was melted and quenched alone by the learned potential PET-MAD, with every mass set to 25 u, and four hydrogens on each face, which extra anions balance (two H₂O in an oxide). Restraints kept it within 21 Å, the anions apart, and each hydrogen on an anion near its face. That potential, with D3's dispersion, laid the sheet on the film and set the stack's height. Then r²SCAN+rVV10 relaxed its atoms for up to about eight steps at Γ, and r²SCAN at one other k-point lined up the sheet and the film's middle by the potentials at their atoms. The insulator's edges are medians over 6 cells of the glass alone, which PET-MAD quenched and r²SCAN relaxed. They are from PBE0 with 1/ε∞ of exact exchange, in one snapshot of PET-MAD's zero-point and 300 K vibrations. The sheet is cut from the 2H crystal, as r²SCAN+rVV10 relaxes that. Its edges are the free sheet's in HSE06, each moved as spin–orbit coupling moves r²SCAN's. The code is our DFT code, but for the crystal, the spin–orbit shifts and the glass's ε∞, which are VASP's.", "check_against_measurements": {"summary": "This method failed its check, against 20 barriers for holes by photoemission on MoS₂ and WS₂ of one or more layers. A change of insulator was 1.31 eV off (root mean square), where 0.5 was allowed and predicting no change gives 1.28. The values were 1.0 eV off, and the worst, one each of TiO₂ and ZnO, 2.5 eV. Three changes of channel on silica were 0.95 eV off, against 0.57. Six conduction edges by internal photoemission were from 0.4 eV too low to 1.4 eV too high. These figures are from before hydrogen was tethered to the anions in the melt. The channel's gap, which the barrier for electrons subtracts, is unchecked, as are the density, the permittivity and the bonds.", "properties": {}}, "caveats": ["The barriers rest on the dipoles of the film's faces, which the potential and the assumed amount of hydrogen set, and the standard errors leave that out. The potential feels no long-range field, and nothing keeps a film unpolarised. So a stack's barriers are for the film's middle, between faces whose own can differ by 2 eV. An insulator that is grown on a sheet may meet it quite differently, and its screening of the sheet's gap isn't included.", "A stack has a gap if r²SCAN gives it over 0.3 eV at its one k-point. The others are averaged in, and the mean is unsound if they are the majority.", "By our own rule, a cell is partly crystallised if its cations' strongest Bragg peak is over half a perfect crystal's. Glassy ones have 0.15 to 0.4 of it, and some lie between.", "The hybrid's gaps of these glasses can miss those of real films by about 2 eV either way. Silica's is 9.9 eV against a measured 8.9 (Afanas'ev and Stesmans, 2000).", "The quick quench leaves defects in some films, such as molecules of water, or silicon with under four anions."], "against_photoemission": "This very pair wasn't compared. In the check's ZrO₂ on monolayer MoS₂, the barrier for holes is 1.51 eV below one group's measured value. In the check's ZrO₂ on multilayer MoS₂, the barrier for holes is 0.23 eV above one group's measured value. Those two groups' measurements conflict by about 1.7 eV, once the calculated change with thickness is allowed for. Nitrogen moves the valence edge, and this design may miss by another amount.", "this_stack": {"electron_barrier_ev": 1.342, "hole_barrier_ev": 1.549, "r2scan_gap_at_one_k_point_ev": 2.127}, "mean_of_all_stacks": {"electron_barrier_ev": 1.737, "hole_barrier_ev": 1.161, "percent_with_a_gap": 100.0}, "partly_crystallised": false, "strongest_bragg_peak_of_the_cations": 0.267, "closest_pair_across_without_hydrogen": {"atoms": "S–O", "angstrom": 2.97}, "hydrogens_on_no_anion": 0, "oxygens_with_two_or_more_hydrogens": 0, "quench_ps": 14.7, "structure_from_learned_potential": {"lattice_angstrom": [[11.0, 0.0, 0.0], [-5.5, 9.526, 0.0], [0.0, 0.0, 24.847]], "sites_fractional": [["Mo", 0.1644, 0.6594, 0.0564], ["S", 0.8313, 0.3262, 0.9941], ["S", 0.8305, 0.3259, 0.1188], ["Mo", 0.3314, 0.9926, 0.0563], ["S", 0.9967, 0.6597, 0.9945], ["S", 0.9978, 0.6589, 0.119], ["Mo", 0.1653, 0.1591, 0.0563], ["S", 0.8309, 0.8252, 0.9941], ["S", 0.8308, 0.8258, 0.1195], ["Mo", 0.3325, 0.4921, 0.0568], ["S", 0.998, 0.1586, 0.994], ["S", 0.9993, 0.1592, 0.1187], ["Mo", 0.4971, 0.8246, 0.0562], ["S", 0.1653, 0.4914, 0.9948], ["S", 0.1641, 0.4924, 0.1189], ["Mo", 0.498, 0.3259, 0.0565], ["S", 0.1647, 0.9922, 0.994], ["S", 0.1655, 0.9933, 0.1191], ["Mo", 0.6643, 0.6586, 0.0568], ["S", 0.3319, 0.3258, 0.9939], ["S", 0.3315, 0.3253, 0.1192], ["Mo", 0.8311, 0.9919, 0.0566], ["S", 0.4984, 0.6587, 0.994], ["S", 0.4981, 0.6596, 0.1192], ["Mo", 0.6638, 0.1586, 0.0563], ["S", 0.3311, 0.8259, 0.9937], ["S", 0.3313, 0.8261, 0.1188], ["Mo", 0.8302, 0.4925, 0.0566], ["S", 0.4975, 0.1593, 0.9937], ["S", 0.4977, 0.1593, 0.119], ["Mo", 0.9979, 0.8261, 0.0569], ["S", 0.6641, 0.4927, 0.9941], ["S", 0.664, 0.4925, 0.1194], ["Mo", 0.9971, 0.3246, 0.0566], ["S", 0.664, 0.9909, 0.994], ["S", 0.6627, 0.9911, 0.1185], ["Zr", 0.6263, 0.0793, 0.8095], ["O", 0.9167, 0.2994, 0.4222], ["O", 0.8147, 0.5723, 0.6908], ["Zr", 0.1568, 0.1545, 0.6737], ["Zr", 0.3684, 0.8259, 0.7538], ["N", 0.5051, 0.6501, 0.273], ["O", 0.8408, 0.847, 0.3115], ["O", 0.2542, 0.9298, 0.705], ["O", 0.5758, 0.2347, 0.7917], ["O", 0.6976, 0.1416, 0.8801], ["O", 0.7219, 0.4121, 0.4731], ["Zr", 0.4815, 0.5945, 0.5629], ["O", 0.9051, 0.6329, 0.4197], ["O", 0.9685, 0.152, 0.6878], ["N", 0.8091, 0.6099, 0.8397], ["B", 0.0175, 0.4423, 0.3041], ["O", 0.5525, 0.0132, 0.7178], ["O", 0.0543, 0.9999, 0.7328], ["O", 0.138, 0.3223, 0.7847], ["O", 0.4946, 0.3592, 0.4189], ["Zr", 0.9203, 0.6819, 0.3267], ["Zr", 0.6087, 0.5019, 0.6686], ["O", 0.9003, 0.0288, 0.4092], ["O", 0.3265, 0.0924, 0.4167], ["Zr", 0.4793, 0.789, 0.4305], ["Zr", 0.8625, 0.325, 0.4965], ["O", 0.1208, 0.1192, 0.4872], ["O", 0.792, 0.8111, 0.8003], ["O", 0.183, 0.2043, 0.3589], ["O", 0.916, 0.4195, 0.7926], ["O", 0.4443, 0.9564, 0.459], ["Zr", 0.5995, 0.3738, 0.5443], ["O", 0.7132, 0.3947, 0.6109], ["B", 0.9477, 0.7461, 0.4532], ["N", 0.5152, 0.8504, 0.8211], ["B", 0.3882, 0.5499, 0.2551], ["O", 0.1141, 0.2285, 0.6048], ["Zr", 0.5789, 0.8625, 0.6543], ["Zr", 0.5362, 0.9774, 0.5356], ["O", 0.9531, 0.3975, 0.5788], ["B", 0.4354, 0.148, 0.794], ["Zr", 0.6424, 0.7352, 0.3326], ["Zr", 0.8452, 0.9586, 0.7334], ["N", 0.3642, 0.6352, 0.4957], ["Zr", 0.6767, 0.5569, 0.4314], ["O", 0.2679, 0.4465, 0.2397], ["O", 0.7081, 0.0616, 0.6198], ["O", 0.7083, 0.5905, 0.3501], ["O", 0.4374, 0.5192, 0.8396], ["O", 0.2432, 0.4399, 0.4271], ["Zr", 0.1844, 0.6246, 0.5459], ["O", 0.1611, 0.7387, 0.7779], ["O", 0.0852, 0.0615, 0.2515], ["Zr", 0.7825, 0.1046, 0.3773], ["N", 0.9843, 0.5328, 0.3332], ["O", 0.0825, 0.8198, 0.4722], ["O", 0.2679, 0.5399, 0.5946], ["Zr", 0.1792, 0.9419, 0.7785], ["O", 0.2696, 0.7213, 0.401], ["O", 0.7957, 0.8746, 0.6561], ["Zr", 0.6072, 0.1815, 0.667], ["O", 0.9164, 0.6758, 0.2475], ["O", 0.5495, 0.8094, 0.5763], ["O", 0.3089, 0.8351, 0.5517], ["O", 0.2839, 0.3537, 0.6959], ["Zr", 0.9127, 0.2074, 0.6096], ["O", 0.9429, 0.357, 0.2605], ["Zr", 0.3428, 0.3831, 0.7816], ["O", 0.6306, 0.8297, 0.7307], ["O", 0.541, 0.5237, 0.7446], ["O", 0.5605, 0.6626, 0.4104], ["O", 0.0948, 0.5915, 0.8876], ["O", 0.4652, 0.4064, 0.5969], ["O", 0.5187, 0.2896, 0.6857], ["O", 0.6606, 0.9231, 0.4808], ["Zr", 0.0314, 0.0208, 0.3271], ["O", 0.4989, 0.6284, 0.6515], ["Zr", 0.5598, 0.6894, 0.7954], ["O", 0.4672, 0.0361, 0.6125], ["O", 0.2105, 0.0551, 0.6138], ["N", 0.3825, 0.0005, 0.8044], ["Zr", 0.8733, 0.9777, 0.489], ["O", 0.8885, 0.1449, 0.3086], ["Zr", 0.9727, 0.311, 0.7481], ["O", 0.8954, 0.1642, 0.5277], ["Zr", 0.9177, 0.5037, 0.6485], ["O", 0.3296, 0.186, 0.7873], ["O", 0.8685, 0.9027, 0.5655], ["O", 0.5953, 0.5449, 0.5094], ["B", 0.8903, 0.2155, 0.2618], ["O", 0.0556, 0.5232, 0.4837], ["O", 0.8128, 0.1051, 0.7732], ["B", 0.8638, 0.7503, 0.824], ["O", 0.3591, 0.7719, 0.6697], ["O", 0.3584, 0.6227, 0.754], ["Zr", 0.5351, 0.1891, 0.4429], ["O", 0.7185, 0.6681, 0.6024], ["Zr", 0.2197, 0.8829, 0.4114], ["N", 0.6465, 0.1874, 0.5181], ["O", 0.4133, 0.2109, 0.5172], ["O", 0.0793, 0.4757, 0.6905], ["O", 0.0891, 0.6826, 0.6122], ["O", 0.6456, 0.1736, 0.386], ["O", 0.0101, 0.8282, 0.8278], ["Zr", 0.9968, 0.6037, 0.8271], ["O", 0.6127, 0.8998, 0.3649], ["Zr", 0.0928, 0.5085, 0.3973], ["N", 0.0927, 0.8767, 0.352], ["Zr", 0.2782, 0.2559, 0.4245], ["O", 0.8299, 0.1405, 0.2163], ["O", 0.8257, 0.291, 0.6786], ["B", 0.7977, 0.8111, 0.6059], ["O", 0.3095, 0.3963, 0.5106], ["Zr", 0.2583, 0.8929, 0.6254], ["B", 0.3034, 0.4937, 0.4761], ["Zr", 0.2425, 0.2037, 0.5495], ["O", 0.8435, 0.7774, 0.4644], ["Zr", 0.2903, 0.5458, 0.6765], ["O", 0.1238, 0.4262, 0.3266], ["H", 0.8018, 0.0431, 0.2204], ["H", 0.2021, 0.4128, 0.2712], ["H", 0.0566, 0.9925, 0.2234], ["H", 0.9269, 0.6128, 0.2238], ["H", 0.4582, 0.8313, 0.8559], ["H", 0.7383, 0.199, 0.9114], ["H", 0.7096, 0.5315, 0.8335], ["H", 0.131, 0.5578, 0.9157]]}, "structure_after_r2scan": {"lattice_angstrom": [[11.0, 0.0, 0.0], [-5.5, 9.526, 0.0], [0.0, 0.0, 24.847]], "sites_fractional": [["Mo", 0.1603, 0.6418, 0.0581], ["S", 0.8276, 0.3089, 0.9954], ["S", 0.8271, 0.309, 0.1205], ["Mo", 0.3274, 0.9748, 0.058], ["S", 0.993, 0.643, 0.9958], ["S", 0.9938, 0.6414, 0.1209], ["Mo", 0.1613, 0.1421, 0.0577], ["S", 0.8274, 0.8085, 0.9953], ["S", 0.827, 0.8088, 0.1214], ["Mo", 0.328, 0.4749, 0.058], ["S", 0.9939, 0.1415, 0.9949], ["S", 0.9958, 0.1421, 0.1204], ["Mo", 0.4933, 0.8074, 0.0579], ["S", 0.161, 0.4747, 0.9957], ["S", 0.1606, 0.4747, 0.121], ["Mo", 0.4941, 0.3084, 0.058], ["S", 0.1605, 0.9746, 0.9952], ["S", 0.1613, 0.9758, 0.1209], ["Mo", 0.6606, 0.6419, 0.0582], ["S", 0.3281, 0.3087, 0.9949], ["S", 0.3276, 0.3083, 0.1209], ["Mo", 0.8275, 0.9751, 0.0581], ["S", 0.4944, 0.6416, 0.995], ["S", 0.4937, 0.6413, 0.121], ["Mo", 0.6604, 0.1413, 0.058], ["S", 0.3269, 0.8079, 0.995], ["S", 0.327, 0.808, 0.1209], ["Mo", 0.8267, 0.4754, 0.058], ["S", 0.4938, 0.1415, 0.9951], ["S", 0.4941, 0.1415, 0.1208], ["Mo", 0.9937, 0.8089, 0.0585], ["S", 0.6604, 0.4755, 0.9951], ["S", 0.6604, 0.4751, 0.1211], ["Mo", 0.9939, 0.3079, 0.0581], ["S", 0.6602, 0.974, 0.9952], ["S", 0.6593, 0.9738, 0.1205], ["Zr", 0.6257, 0.0846, 0.8088], ["O", 0.9164, 0.304, 0.4219], ["O", 0.816, 0.5796, 0.6896], ["Zr", 0.1589, 0.1617, 0.6736], ["Zr", 0.3687, 0.8315, 0.7531], ["N", 0.5121, 0.6606, 0.2679], ["O", 0.8428, 0.8527, 0.3111], ["O", 0.2515, 0.9315, 0.7047], ["O", 0.5752, 0.2401, 0.792], ["O", 0.6969, 0.1456, 0.8796], ["O", 0.7191, 0.4146, 0.4715], ["Zr", 0.4824, 0.6005, 0.5616], ["O", 0.9034, 0.637, 0.4186], ["O", 0.969, 0.1571, 0.6869], ["N", 0.8092, 0.6136, 0.8398], ["B", 0.0187, 0.447, 0.3032], ["O", 0.5511, 0.0209, 0.7178], ["O", 0.0552, 0.0077, 0.7326], ["O", 0.1387, 0.3264, 0.7822], ["O", 0.4942, 0.365, 0.4169], ["Zr", 0.9199, 0.6847, 0.3262], ["Zr", 0.6096, 0.508, 0.6677], ["O", 0.901, 0.0335, 0.4086], ["O", 0.3268, 0.099, 0.4163], ["Zr", 0.4811, 0.7958, 0.4286], ["Zr", 0.8632, 0.3315, 0.4963], ["O", 0.1213, 0.1259, 0.4872], ["O", 0.7913, 0.8134, 0.7983], ["O", 0.1789, 0.2092, 0.3594], ["O", 0.9193, 0.4275, 0.792], ["O", 0.4445, 0.9621, 0.4584], ["Zr", 0.5999, 0.3794, 0.5437], ["O", 0.7141, 0.4019, 0.6101], ["B", 0.9476, 0.7516, 0.4519], ["N", 0.5158, 0.8563, 0.8201], ["B", 0.397, 0.5407, 0.2625], ["O", 0.1155, 0.2352, 0.6044], ["Zr", 0.5783, 0.8678, 0.6532], ["Zr", 0.5361, 0.9831, 0.5343], ["O", 0.952, 0.4024, 0.578], ["B", 0.4348, 0.153, 0.794], ["Zr", 0.6428, 0.7399, 0.3301], ["Zr", 0.8456, 0.9644, 0.7327], ["N", 0.3658, 0.6426, 0.4947], ["Zr", 0.6753, 0.5617, 0.4299], ["O", 0.2821, 0.4213, 0.2572], ["O", 0.7111, 0.0677, 0.6208], ["O", 0.7076, 0.5951, 0.3483], ["O", 0.4393, 0.5244, 0.8384], ["O", 0.2453, 0.4482, 0.4256], ["Zr", 0.1866, 0.6317, 0.5445], ["O", 0.1633, 0.7445, 0.7783], ["O", 0.0895, 0.0601, 0.2513], ["Zr", 0.7834, 0.1099, 0.3768], ["N", 0.986, 0.5375, 0.3329], ["O", 0.0819, 0.8225, 0.4716], ["O", 0.2692, 0.5468, 0.5937], ["Zr", 0.1789, 0.9475, 0.7779], ["O", 0.2706, 0.7275, 0.4003], ["O", 0.795, 0.8767, 0.6557], ["Zr", 0.6086, 0.1873, 0.6663], ["O", 0.9268, 0.685, 0.2473], ["O", 0.551, 0.816, 0.575], ["O", 0.3098, 0.8419, 0.551], ["O", 0.2883, 0.3614, 0.6946], ["Zr", 0.9142, 0.2124, 0.6087], ["O", 0.9442, 0.3621, 0.2597], ["Zr", 0.3439, 0.3878, 0.7808], ["O", 0.63, 0.8384, 0.7301], ["O", 0.5422, 0.5301, 0.7435], ["O", 0.5602, 0.6679, 0.4083], ["O", 0.0982, 0.5954, 0.8878], ["O", 0.465, 0.4116, 0.5956], ["O", 0.5198, 0.2954, 0.6845], ["O", 0.6622, 0.9301, 0.4791], ["Zr", 0.0328, 0.0248, 0.3265], ["O", 0.4999, 0.635, 0.6507], ["Zr", 0.5604, 0.6952, 0.7948], ["O", 0.4691, 0.0382, 0.6129], ["O", 0.2144, 0.0636, 0.614], ["N", 0.3822, 0.0057, 0.8041], ["Zr", 0.8742, 0.9833, 0.4883], ["O", 0.888, 0.1502, 0.3079], ["Zr", 0.9724, 0.3167, 0.747], ["O", 0.8936, 0.1695, 0.5269], ["Zr", 0.919, 0.5099, 0.6475], ["O", 0.3282, 0.1898, 0.786], ["O", 0.871, 0.9094, 0.5652], ["O", 0.595, 0.55, 0.5078], ["B", 0.8921, 0.2207, 0.2608], ["O", 0.0556, 0.5286, 0.4828], ["O", 0.8132, 0.1117, 0.7721], ["B", 0.8625, 0.7525, 0.8225], ["O", 0.3591, 0.7771, 0.6689], ["O", 0.3594, 0.628, 0.7529], ["Zr", 0.5355, 0.1965, 0.4418], ["O", 0.7168, 0.6731, 0.6007], ["Zr", 0.2217, 0.8893, 0.4115], ["N", 0.6454, 0.1939, 0.518], ["O", 0.4133, 0.219, 0.5153], ["O", 0.0803, 0.4805, 0.6893], ["O", 0.0905, 0.6879, 0.6115], ["O", 0.6452, 0.1764, 0.3858], ["O", 0.0091, 0.8309, 0.8266], ["Zr", 0.9991, 0.61, 0.8274], ["O", 0.6138, 0.9047, 0.3633], ["Zr", 0.093, 0.5137, 0.3974], ["N", 0.0914, 0.8807, 0.3531], ["Zr", 0.2775, 0.2618, 0.4241], ["O", 0.8333, 0.1442, 0.2154], ["O", 0.8267, 0.2979, 0.6783], ["B", 0.7977, 0.816, 0.6051], ["O", 0.3091, 0.4028, 0.5094], ["Zr", 0.2587, 0.8977, 0.625], ["B", 0.3047, 0.5014, 0.4749], ["Zr", 0.2446, 0.211, 0.5495], ["O", 0.844, 0.7838, 0.4632], ["Zr", 0.2913, 0.5512, 0.6754], ["O", 0.124, 0.4309, 0.3267], ["H", 0.8032, 0.0464, 0.2208], ["H", 0.2117, 0.407, 0.2874], ["H", 0.0723, 0.9903, 0.2244], ["H", 0.9403, 0.6262, 0.2223], ["H", 0.4579, 0.8366, 0.8548], ["H", 0.74, 0.2011, 0.9112], ["H", 0.7093, 0.5343, 0.8349], ["H", 0.1255, 0.5494, 0.9142]]}, "definitions": "The barrier for holes is the channel's valence edge less the insulator's, and that for electrons is the insulator's conduction edge less the channel's. By our own rule, the glass's valence edge passes over one filled level for every 20 anions, which in oxides usually puts it 0.2 to 0.7 eV under the highest, and with nitrogen can put it further. Its conduction edge passes over up to as many empty levels that are spread over fewer than ten atoms.", "run_times": ["r²SCAN and HSE06 on the channel in our DFT code, 2 runs (3 to 12 atoms): 8 to 30 s each on 16 vCPUs (AMD EPYC, Intel Xeon).", "melt, quench and vibrations of the glass with PET-MAD, 6 runs (104 atoms): 1,571 to 3,755 s each on 4 vCPUs (AMD EPYC).", "r²SCAN relaxation of the glass in our DFT code, 6 runs (104 atoms): 183 to 572 s each on 16 vCPUs (AMD EPYC).", "levels of the glass in our DFT code, once with HSE06 and twice with dielectric-dependent PBE0, 6 runs (104 atoms): 199 to 357 s each on 16 vCPUs (AMD EPYC, Intel Xeon).", "melt and quench of the film with PET-MAD, 16 runs (127 atoms): 1,242 to 2,470 s each on 4 vCPUs (AMD EPYC, Intel Xeon).", "relaxation of the sheet on the film with PET-MAD and D3, 16 runs (163 atoms): 419 to 796 s each on 4 vCPUs (AMD EPYC).", "r²SCAN+rVV10 relaxation of the stack in our DFT code, 16 runs (163 atoms): 75 to 118 s each on 16 vCPUs (AMD EPYC, Intel Xeon)."]}